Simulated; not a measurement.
{"subject": "Diffusion of F along the Σ19 (116)[1-10] symmetric tilt boundary of Mo (bcc)", "series": ["Solutes and the host's own atoms diffusing along the Σ19 (116)[1-10] symmetric tilt boundary of Mo (bcc), in which the moving element changes", "Diffusion of F along grain boundaries of Mo (bcc), in which the boundary changes", "Diffusion of F along the Σ19 (116)[1-10] symmetric tilt boundary of metals, in which the host changes"], "method": "Plane-wave PAW r²SCAN, at a cutoff of 570 eV, with no spin–orbit coupling, zero-point energy, tunnelling or entropy. The periodic cell has 108 sites and one defect, 8.2 Å from its images. Its size is fixed, as are the atoms at its second boundary, 14.1 Å away. The perfect crystal's cell has 128 sites, and meshes that are about as dense. A learned potential proposed the defect's forms and the hops between them, some of several atoms at once, within about 4.5 Å of the boundary. An optimiser of ours then relaxed on r²SCAN's forces the forms that might be lowest, and the forms and saddles of the lowest routes, aiming at 0.03 eV/Å, on 6 k-points and with a Gaussian smearing of 0.25 eV. Those runs had no spin. For some lesser hop it found only a path that stays under the route's top, and no saddle. Hops in which atoms pass from site to site in a ring round the cell were left out. Each relaxed hop was traced from end to end, in steps that move no atom by more than about 1 Å, so a short one may have no points but its ends and its top. No frequencies were calculated. Each energy is a single point on 32 k-points, with a search for lower electronic states, extrapolated from a smearing of 0.15 eV. There the program solves a few k-points and interpolates to the rest, and the search's trials take a coarser mesh. The other methods are such single points on r²SCAN's deciding structures, on 32 k-points, scaled to their own volume of Mo: PBEsol (510 eV, lengths × 0.9932) and RPBE (510 eV, lengths × 1.008). Lengths, charges and moments are r²SCAN's. A route is a chain of hops that carries F on without end, at least partly along the named direction, and its migration barrier is its highest point over that defect's lowest form. A guest and its vacancy or extra atom travel together, within about half the cell's width, so routes on which they part are left out. Each activation energy counts from the lowest state in its own cell, so where the boundary binds the mover it can have a higher one than the crystal and still carry more. An activation energy adds the cost of forming that defect from the lowest state of F in the same cell, with the host's atoms taken from or given to the perfect crystal.", "known_errors": "In random cases without a gap, a second search, twice as hard and on another potential, changed the easiest direction's value by 0.03 eV on average (2% of the mean value), and by over 0.1 eV in 4 of 32, and the other direction's by 0.02 eV on average (1% of the mean value), and by over 0.1 eV in 3 of 32. In tests, mostly of metals' grain boundaries, a new search in a cell of about twice the area changed the easiest direction's value by 0.15 eV on average (8% of the mean value), and by over 0.1 eV in 7 of 12, and the other direction's by 0.13 eV on average (6% of the mean value), and by over 0.1 eV in 3 of 11. One ordered boundary or interface at 0 K isn't a real one, which is more disordered and has many routes.", "lab_check": "This sort missed its lab check, of activation energies in metals. Differences between guests in one metal were off by 0.41 eV, or 148% of their measured size. Differences between metals' self-diffusion were off by 0.50 eV, or 54% of their measured size. Most guests' measurements are of the triple product, which includes segregation, and were compared with the route's top over the guest in the perfect crystal. The median of three of our higher-energy boundaries stood for a polycrystal. Each was taken in its easiest direction, though a real polycrystal needs the harder ones too.", "clean_boundary": {"method": "r²SCAN", "crystal": "bcc", "sigma": 19, "disorientation_deg": 26.53, "energy_J_m2": 2.155, "excess_volume_A": 0.3, "work_of_separation_J_m2": 4.65, "roomiest_hole_radius_A": 2.23, "roomiest_hole_radius_in_the_bulk_A": 1.76, "repeat_in_coincidence_cells": 1, "found_by": "A search of 2,052 trials on interatomic potentials, ranked by the learned PET-MAD, varied the grains' slide, the boundary's number of atoms and its repeat, at the crystal's composition. r²SCAN relaxed the lowest candidates, and this is the lowest of those that ended soundly, or the simplest that ties with it. Another form lies within 3% of its energy."}, "doubts": ["Some of these results are doubtful; see the notes after them."], "in_the_perfect_crystal": [{"defect": "F on a site", "searched": {"PET-MAD": {"starts": 5, "forms": 1}, "r²SCAN": {"forms": 1}}, "forms": [{"form": "A", "F": {"neighbours_A": {"Mo": [2.16, 2.32, 2.32, 2.33, 2.33]}, "next_atom_beyond_those_A": 3.35, "Voronoi_volume_A3": 14.7, "from_the_nearest_Mo_site_A": 1.08, "Bader_charge_e": -0.79}, "over_the_lowest_form_eV": {"r²SCAN": 0.0}}], "lowest_form_over_the_lowest_state_of_F_here_eV": {"r²SCAN": 0.0, "PBEsol": 0.0, "RPBE": 0.0}}, {"defect": "F in place of Mo, with one Mo vacancy", "not_calculated": "The learned potential put this defect's forms, and any routes that it found, over 1 eV above another's."}, {"defect": "F as an interstitial", "searched": {"PET-MAD": {"starts": 18, "forms": 1, "paths": 12}, "r²SCAN": {"forms": 1, "paths": 4}}, "forms": [{"form": "A", "F": {"neighbours_A": {"Mo": [2.03, 2.03, 2.03, 2.04]}, "next_atom_beyond_those_A": 2.9, "Voronoi_volume_A3": 11.0, "Bader_charge_e": -0.82}, "over_the_lowest_form_eV": {"r²SCAN": 0.0}}], "lowest_form_over_the_lowest_state_of_F_here_eV": {"r²SCAN": 0.35, "PBEsol": 0.41, "RPBE": 0.51}, "main_hops": [{"hop": 1, "between_forms": ["A", "A"], "atoms_that_move_A": [["F", 1.58]], "F_at_the_top": {"neighbours_A": {"Mo": [1.99, 1.99, 2.07, 2.35, 2.36]}, "next_atom_beyond_those_A": 2.78, "Voronoi_volume_A3": 11.0, "Bader_charge_e": -0.83}, "top_over_its_two_ends_eV": {"r²SCAN": [0.22, 0.22]}, "top_over_the_lowest_form_eV": {"r²SCAN": 0.22}}], "lowest_route_in_any_direction": {"hops_in_a_repeat": 2, "repeat_A": 3.15, "highest_hop": 1, "migration_barrier_eV": {"r²SCAN": 0.22, "PBEsol": 0.24, "RPBE": 0.21}}}], "at_the_boundary": [{"defect": "F on a site", "searched": {"PET-MAD": {"starts": 33, "forms": 18}, "r²SCAN": {"forms": 2}}, "forms": [{"form": "A", "F": {"height_A": 0.4, "neighbours_A": {"Mo": [2.1, 2.16, 2.38, 2.41, 2.59]}, "next_atom_beyond_those_A": 3.39, "Voronoi_volume_A3": 15.8, "from_the_nearest_Mo_site_A": 1.57, "Bader_charge_e": -0.81}, "over_the_lowest_form_eV": {"r²SCAN": 0.0}}, {"form": "B", "F": {"height_A": 0.34, "neighbours_A": {"Mo": [2.09, 2.16, 2.27, 2.34]}, "next_atom_beyond_those_A": 2.81, "Voronoi_volume_A3": 15.6, "from_the_nearest_Mo_site_A": 1.88, "Bader_charge_e": -0.81}, "over_the_lowest_form_eV": {"r²SCAN": 0.01}}]}, {"defect": "F in place of Mo, with one Mo vacancy", "searched": {"PET-MAD": {"starts": 292, "forms": 270, "paths": 1107}, "r²SCAN": {"forms": 24, "paths": 28, "further_tops_looked_at": 95}}, "forms": [{"form": "A", "F": {"height_A": 0.25, "neighbours_A": {"Mo": [2.22, 2.25, 2.26, 2.28]}, "next_atom_beyond_those_A": 3.35, "Voronoi_volume_A3": 16.7, "from_the_nearest_Mo_site_A": 1.6, "Bader_charge_e": -0.81}, "emptiest_Mo_site_before_it_was_emptied": {"height_A": 0.49, "neighbours_A": {"Mo": [2.55, 2.56, 2.62, 2.63, 2.63, 2.65, 2.65, 2.83, 2.92, 3.11, 3.11]}, "next_atom_beyond_those_A": 4.13, "Voronoi_volume_A3": 14.7}, "nearest_atom_to_that_site_now_A": 1.83, "F_to_that_A": 1.83, "over_the_lowest_form_eV": {"r²SCAN": 0.0}}, {"form": "B", "F": {"height_A": 1.33, "neighbours_A": {"Mo": [2.2, 2.26, 2.26, 2.29]}, "next_atom_beyond_those_A": 3.35, "Voronoi_volume_A3": 16.7, "from_the_nearest_Mo_site_A": 1.5, "Bader_charge_e": -0.81}, "emptiest_Mo_site_before_it_was_emptied": {"height_A": 0.49, "neighbours_A": {"Mo": [2.55, 2.56, 2.62, 2.63, 2.63, 2.65, 2.65, 2.83, 2.92, 3.11, 3.11]}, "next_atom_beyond_those_A": 4.13, "Voronoi_volume_A3": 14.7}, "nearest_atom_to_that_site_now_A": 1.89, "F_to_that_A": 1.89, "host_atoms_well_off_their_sites": 2, "over_the_lowest_form_eV": {"r²SCAN": 0.11}}, {"form": "C", "F": {"height_A": 1.84, "neighbours_A": {"Mo": [2.18, 2.25, 2.29, 2.31]}, "next_atom_beyond_those_A": 3.34, "Voronoi_volume_A3": 16.6, "from_the_nearest_Mo_site_A": 1.32, "Bader_charge_e": -0.81}, "emptiest_Mo_site_before_it_was_emptied": {"height_A": 0.89, "neighbours_A": {"Mo": [2.59, 2.62, 2.63, 2.63, 2.64, 2.64, 2.76, 2.81, 2.97, 3.21, 3.21]}, "next_atom_beyond_those_A": 3.73, "Voronoi_volume_A3": 15.7}, "nearest_atom_to_that_site_now_A": 1.82, "F_to_that_A": 1.82, "host_atoms_well_off_their_sites": 2, "over_the_lowest_form_eV": {"r²SCAN": 0.47}}, {"form": "D", "F": {"height_A": 0.36, "neighbours_A": {"Mo": [2.18, 2.18, 2.3, 2.39, 2.43]}, "next_atom_beyond_those_A": 3.37, "Voronoi_volume_A3": 15.3, "from_the_nearest_Mo_site_A": 1.46, "Bader_charge_e": -0.81}, "emptiest_Mo_site_before_it_was_emptied": {"height_A": 0.89, "neighbours_A": {"Mo": [2.59, 2.62, 2.63, 2.63, 2.64, 2.64, 2.76, 2.81, 2.97, 3.21, 3.21]}, "next_atom_beyond_those_A": 3.73, "Voronoi_volume_A3": 15.7}, "nearest_atom_to_that_site_now_A": 2.2, "F_to_that_A": 3.75, "host_atoms_well_off_their_sites": 1, "over_the_lowest_form_eV": {"r²SCAN": 0.76}}, {"form": "E", "F": {"height_A": 2.69, "neighbours_A": {"Mo": [2.19, 2.22, 2.33, 2.36, 2.38]}, "next_atom_beyond_those_A": 3.4, "Voronoi_volume_A3": 15.3, "from_the_nearest_Mo_site_A": 1.06, "Bader_charge_e": -0.81}, "emptiest_Mo_site_before_it_was_emptied": {"height_A": 0.89, "neighbours_A": {"Mo": [2.59, 2.62, 2.63, 2.63, 2.64, 2.64, 2.76, 2.81, 2.97, 3.21, 3.21]}, "next_atom_beyond_those_A": 3.73, "Voronoi_volume_A3": 15.7}, "nearest_atom_to_that_site_now_A": 1.62, "F_to_that_A": 4.72, "host_atoms_well_off_their_sites": 3, "over_the_lowest_form_eV": {"r²SCAN": 1.09}}, {"form": "F", "F": {"height_A": 1.88, "neighbours_A": {"Mo": [2.11, 2.13, 2.16, 2.33]}, "next_atom_beyond_those_A": 2.79, "Voronoi_volume_A3": 15.0, "from_the_nearest_Mo_site_A": 1.53, "Bader_charge_e": -0.81}, "emptiest_Mo_site_before_it_was_emptied": {"height_A": 0.89, "neighbours_A": {"Mo": [2.59, 2.62, 2.63, 2.63, 2.64, 2.64, 2.76, 2.81, 2.97, 3.21, 3.21]}, "next_atom_beyond_those_A": 3.73, "Voronoi_volume_A3": 15.7}, "nearest_atom_to_that_site_now_A": 2.28, "F_to_that_A": 3.91, "host_atoms_well_off_their_sites": 2, "over_the_lowest_form_eV": {"r²SCAN": 1.21}}, {"form": "G", "F": {"height_A": 1.78, "neighbours_A": {"Mo": [2.15, 2.17, 2.2, 2.31, 2.4]}, "next_atom_beyond_those_A": 3.1, "Voronoi_volume_A3": 13.4, "from_the_nearest_Mo_site_A": 1.59, "Bader_charge_e": -0.82}, "emptiest_Mo_site_before_it_was_emptied": {"height_A": 0.89, "neighbours_A": {"Mo": [2.59, 2.62, 2.63, 2.63, 2.64, 2.64, 2.76, 2.81, 2.97, 3.21, 3.21]}, "next_atom_beyond_those_A": 3.73, "Voronoi_volume_A3": 15.7}, "nearest_atom_to_that_site_now_A": 1.79, "F_to_that_A": 2.1, "host_atoms_well_off_their_sites": 2, "over_the_lowest_form_eV": {"r²SCAN": 1.89}}], "main_hops": [{"hop": 1, "between_forms": ["F", "D"], "atoms_that_move_A": [["F", 1.55], ["Mo", 1.19]], "F_at_the_top": {"height_A": 1.29, "neighbours_A": {"Mo": [2.11, 2.21, 2.34, 2.36]}, "next_atom_beyond_those_A": 2.98, "Voronoi_volume_A3": 14.7, "Bader_charge_e": -0.81}, "top_over_its_two_ends_eV": {"r²SCAN": [0.06, 0.51]}, "top_over_the_lowest_form_eV": {"r²SCAN": 1.27}}, {"hop": 2, "between_forms": ["C", "one that isn't listed"], "atoms_that_move_A": [["Mo", 1.79], ["F", 1.37]], "F_at_the_top": {"height_A": 2.02, "neighbours_A": {"Mo": [2.12, 2.14, 2.2, 2.26]}, "next_atom_beyond_those_A": 3.18, "Voronoi_volume_A3": 15.0, "Bader_charge_e": -0.82}, "top_over_the_lowest_form_eV": {"r²SCAN": 1.3}}, {"hop": 3, "between_forms": ["one that isn't listed", "C"], "atoms_that_move_A": [["Mo", 1.88], ["F", 1.24]], "F_at_the_top": {"height_A": 2.02, "neighbours_A": {"Mo": [2.12, 2.14, 2.2, 2.26]}, "next_atom_beyond_those_A": 3.15, "Voronoi_volume_A3": 15.0, "Bader_charge_e": -0.82}, "top_over_the_lowest_form_eV": {"r²SCAN": 1.31}}, {"hop": 4, "between_forms": ["F", "C"], "atoms_that_move_A": [["Mo", 2.01]], "Mo_at_the_top": {"height_A": 1.96, "neighbours_A": {"F": [2.32], "Mo": [2.39, 2.48, 2.69, 2.74, 2.83, 2.87, 2.93]}, "next_atom_beyond_those_A": 3.36, "Voronoi_volume_A3": 16.1, "Bader_charge_e": 0.06}, "top_over_its_two_ends_eV": {"r²SCAN": [0.15, 0.89]}, "top_over_the_lowest_form_eV": {"r²SCAN": 1.36}}, {"hop": 5, "between_forms": ["one that isn't listed", "one that isn't listed"], "atoms_that_move_A": [["Mo", 1.67], ["F", 1.05]], "F_at_the_top": {"height_A": 0.81, "neighbours_A": {"Mo": [2.12, 2.27, 2.34, 2.51]}, "next_atom_beyond_those_A": 2.81, "Voronoi_volume_A3": 15.1, "Bader_charge_e": -0.82}, "top_over_the_lowest_form_eV": {"r²SCAN": 1.9}}, {"hop": 6, "between_forms": ["one that isn't listed", "one that isn't listed"], "atoms_that_move_A": [["Mo", 2.61], ["Mo", 1.56], ["Mo", 1.16], ["F", 0.93]], "F_at_the_top": {"height_A": 1.5, "neighbours_A": {"Mo": [2.18, 2.2, 2.29, 2.32]}, "next_atom_beyond_those_A": 2.76, "Voronoi_volume_A3": 14.8, "Bader_charge_e": -0.82}, "top_over_the_lowest_form_eV": {"r²SCAN": 1.95}}, {"hop": 7, "between_forms": ["G", "E"], "atoms_that_move_A": [["F", 1.87], ["Mo", 1.45]], "F_at_the_top": {"height_A": 1.84, "neighbours_A": {"Mo": [2.18, 2.22, 2.25, 2.32, 2.35]}, "next_atom_beyond_those_A": 3.12, "Voronoi_volume_A3": 13.5, "Bader_charge_e": -0.83}, "top_over_its_two_ends_eV": {"r²SCAN": [0.07, 0.87]}, "top_over_the_lowest_form_eV": {"r²SCAN": 1.96}}], "lowest_route_along_[1-10]": {"hops_in_a_repeat": 11, "repeat_A": {"[1-10]": 4.46, "[33-1]": 0.0}, "highest_hop": 4, "migration_barrier_eV": {"r²SCAN": 1.36, "PBEsol": 1.35, "RPBE": 1.32}}, "lowest_route_along_[33-1]": {"hops_in_a_repeat": 21, "repeat_A": {"[1-10]": 0.0, "[33-1]": 6.87}, "highest_hop": 7, "migration_barrier_eV": {"r²SCAN": 1.96, "PBEsol": 1.98, "RPBE": 1.9}}}, {"defect": "F as an interstitial", "searched": {"PET-MAD": {"starts": 124, "forms": 51, "paths": 994}, "r²SCAN": {"forms": 20, "paths": 19, "further_tops_looked_at": 60}}, "forms": [{"form": "A", "F": {"height_A": 0.54, "neighbours_A": {"Mo": [2.21, 2.31, 2.31, 2.32]}, "next_atom_beyond_those_A": 2.77, "Voronoi_volume_A3": 14.7, "Bader_charge_e": -0.83}, "host_atoms_well_off_their_sites": 1, "over_the_lowest_form_eV": {"r²SCAN": 0.0}}, {"form": "B", "F": {"height_A": 0.55, "neighbours_A": {"Mo": [2.21, 2.26, 2.33, 2.34]}, "next_atom_beyond_those_A": 2.84, "Voronoi_volume_A3": 14.6, "Bader_charge_e": -0.82}, "host_atoms_well_off_their_sites": 2, "over_the_lowest_form_eV": {"r²SCAN": 0.06}}, {"form": "C", "F": {"height_A": 0.51, "neighbours_A": {"Mo": [2.21, 2.24, 2.32, 2.36]}, "next_atom_beyond_those_A": 2.87, "Voronoi_volume_A3": 14.5, "Bader_charge_e": -0.82}, "host_atoms_well_off_their_sites": 1, "over_the_lowest_form_eV": {"r²SCAN": 0.07}}, {"form": "D", "F": {"height_A": 1.05, "neighbours_A": {"Mo": [2.22, 2.3, 2.32, 2.35]}, "next_atom_beyond_those_A": 2.65, "Voronoi_volume_A3": 14.6, "Bader_charge_e": -0.83}, "host_atoms_well_off_their_sites": 2, "over_the_lowest_form_eV": {"r²SCAN": 0.19}}, {"form": "E", "F": {"height_A": 0.45, "neighbours_A": {"Mo": [2.18, 2.18, 2.18, 2.22, 2.45]}, "next_atom_beyond_those_A": 3.06, "Voronoi_volume_A3": 13.7, "Bader_charge_e": -0.81}, "over_the_lowest_form_eV": {"r²SCAN": 0.24}}, {"form": "F", "F": {"height_A": 0.99, "neighbours_A": {"Mo": [2.23, 2.23, 2.31, 2.38]}, "next_atom_beyond_those_A": 2.79, "Voronoi_volume_A3": 14.5, "Bader_charge_e": -0.82}, "host_atoms_well_off_their_sites": 1, "over_the_lowest_form_eV": {"r²SCAN": 0.27}}, {"form": "G", "F": {"height_A": 0.8, "neighbours_A": {"Mo": [2.25, 2.33, 2.34, 2.4, 2.41]}, "next_atom_beyond_those_A": 2.81, "Voronoi_volume_A3": 14.5, "Bader_charge_e": -0.82}, "host_atoms_well_off_their_sites": 1, "over_the_lowest_form_eV": {"r²SCAN": 0.43}}, {"form": "H", "F": {"height_A": 1.77, "neighbours_A": {"Mo": [2.12, 2.14, 2.15, 2.21]}, "next_atom_beyond_those_A": 3.16, "Voronoi_volume_A3": 14.3, "Bader_charge_e": -0.81}, "host_atoms_well_off_their_sites": 2, "over_the_lowest_form_eV": {"r²SCAN": 0.44}}, {"form": "I", "F": {"height_A": 1.17, "neighbours_A": {"Mo": [2.13, 2.16, 2.17, 2.24]}, "next_atom_beyond_those_A": 3.01, "Voronoi_volume_A3": 13.7, "Bader_charge_e": -0.81}, "host_atoms_well_off_their_sites": 2, "over_the_lowest_form_eV": {"r²SCAN": 1.8}}, {"form": "J", "F": {"height_A": 2.38, "neighbours_A": {"Mo": [2.08, 2.16, 2.31, 2.34, 2.35, 2.49]}, "next_atom_beyond_those_A": 3.11, "Voronoi_volume_A3": 12.0, "Bader_charge_e": -0.83}, "host_atoms_well_off_their_sites": 1, "over_the_lowest_form_eV": {"r²SCAN": 2.18}}, {"form": "K", "F": {"height_A": 2.52, "neighbours_A": {"Mo": [2.08, 2.08, 2.09, 2.14]}, "next_atom_beyond_those_A": 2.7, "Voronoi_volume_A3": 11.8, "Bader_charge_e": -0.83}, "host_atoms_well_off_their_sites": 1, "over_the_lowest_form_eV": {"r²SCAN": 2.36}}, {"form": "L", "F": {"height_A": 2.58, "neighbours_A": {"Mo": [2.07, 2.08, 2.09, 2.11]}, "next_atom_beyond_those_A": 2.74, "Voronoi_volume_A3": 11.8, "Bader_charge_e": -0.83}, "host_atoms_well_off_their_sites": 2, "over_the_lowest_form_eV": {"r²SCAN": 2.38}}], "lowest_form_over_the_lowest_state_of_F_here_eV": {"r²SCAN": 0.0, "PBEsol": 0.0, "RPBE": 0.0}, "main_hops": [{"hop": 1, "between_forms": ["G", "F"], "atoms_that_move_A": [["F", 0.77]], "F_at_the_top": {"height_A": 0.8, "neighbours_A": {"Mo": [2.25, 2.33, 2.34, 2.4, 2.41]}, "next_atom_beyond_those_A": 2.81, "Voronoi_volume_A3": 14.5, "Bader_charge_e": -0.82}, "top": "Its higher end, as no barrier was found between the two.", "top_over_its_two_ends_eV": {"r²SCAN": [0.0, 0.16]}, "top_over_the_lowest_form_eV": {"r²SCAN": 0.43}}, {"hop": 2, "between_forms": ["D", "G"], "atoms_that_move_A": [["F", 0.79]], "F_at_the_top": {"height_A": 0.8, "neighbours_A": {"Mo": [2.25, 2.33, 2.34, 2.4, 2.41]}, "next_atom_beyond_those_A": 2.81, "Voronoi_volume_A3": 14.5, "Bader_charge_e": -0.82}, "top": "Its higher end, as no barrier was found between the two.", "top_over_its_two_ends_eV": {"r²SCAN": [0.24, 0.0]}, "top_over_the_lowest_form_eV": {"r²SCAN": 0.43}}, {"hop": 3, "between_forms": ["E", "E"], "atoms_that_move_A": [["F", 2.6]], "F_at_the_top": {"height_A": 0.09, "neighbours_A": {"Mo": [2.04, 2.3, 2.42, 2.52, 2.72, 2.72, 2.8]}, "next_atom_beyond_those_A": 3.1, "Voronoi_volume_A3": 14.1, "Bader_charge_e": -0.82}, "top_over_its_two_ends_eV": {"r²SCAN": [0.25, 0.25]}, "top_over_the_lowest_form_eV": {"r²SCAN": 0.48}}, {"hop": 4, "between_forms": ["E", "G"], "atoms_that_move_A": [["Mo", 1.07]], "Mo_at_the_top": {"height_A": 1.34, "neighbours_A": {"F": [2.27], "Mo": [2.53, 2.54, 2.75, 2.85, 2.96, 2.97]}, "next_atom_beyond_those_A": 3.03, "Voronoi_volume_A3": 16.9, "Bader_charge_e": 0.21}, "top_over_its_two_ends_eV": {"r²SCAN": [0.36, 0.16]}, "top_over_the_lowest_form_eV": {"r²SCAN": 0.59}}, {"hop": 5, "between_forms": ["H", "L"], "atoms_that_move_A": [["F", 1.84]], "F_at_the_top": {"height_A": 2.54, "neighbours_A": {"Mo": [2.03, 2.03, 2.06, 2.22]}, "next_atom_beyond_those_A": 2.93, "Voronoi_volume_A3": 12.7, "Bader_charge_e": -0.83}, "top_over_its_two_ends_eV": {"r²SCAN": [1.98, 0.05]}, "top_over_the_lowest_form_eV": {"r²SCAN": 2.43}}, {"hop": 6, "between_forms": ["L", "K"], "atoms_that_move_A": [["Mo", 0.97]], "Mo_at_the_top": {"height_A": 1.01, "neighbours_A": {"Mo": [2.52, 2.92, 2.97, 3.08, 3.08, 3.09, 3.1, 3.11, 3.15, 3.21, 3.22, 3.3, 3.39, 3.43, 3.44]}, "next_atom_beyond_those_A": 3.8, "Voronoi_volume_A3": 19.9, "Bader_charge_e": 0.23}, "top_over_its_two_ends_eV": {"r²SCAN": [0.08, 0.1]}, "top_over_the_lowest_form_eV": {"r²SCAN": 2.45}}, {"hop": 7, "between_forms": ["J", "K"], "atoms_that_move_A": [["Mo", 1.18]], "Mo_at_the_top": {"height_A": 0.97, "neighbours_A": {"Mo": [2.55, 2.84, 3.0, 3.03, 3.05, 3.09, 3.14, 3.17, 3.18, 3.2, 3.24, 3.24]}, "next_atom_beyond_those_A": 3.44, "Voronoi_volume_A3": 19.9, "Bader_charge_e": 0.19}, "top_over_its_two_ends_eV": {"r²SCAN": [0.31, 0.13]}, "top_over_the_lowest_form_eV": {"r²SCAN": 2.49}}, {"hop": 8, "between_forms": ["E", "I"], "atoms_that_move_A": [["F", 2.12], ["Mo", 1.71], ["Mo", 0.9]], "F_at_the_top": {"height_A": 1.04, "neighbours_A": {"Mo": [2.11, 2.12, 2.15]}, "next_atom_beyond_those_A": 2.5, "Voronoi_volume_A3": 14.1, "Bader_charge_e": -0.8}, "top": "A saddle that converged only to 0.11 eV/Å.", "top_over_its_two_ends_eV": {"r²SCAN": [2.28, 0.72]}, "top_over_the_lowest_form_eV": {"r²SCAN": 2.52}}], "lowest_route_along_[1-10]": {"hops_in_a_repeat": 6, "repeat_A": {"[1-10]": 4.46, "[33-1]": 0.0}, "highest_hop": 4, "migration_barrier_eV": {"r²SCAN": 0.59, "PBEsol": 0.66, "RPBE": 0.63}}, "lowest_route_along_[33-1]": {"hops_in_a_repeat": 9, "repeat_A": {"[1-10]": 0.0, "[33-1]": 6.87}, "highest_hop": 8, "migration_barrier_eV": {"r²SCAN": 2.52, "PBEsol": 2.5, "RPBE": 2.46}}}], "result": {"in the perfect crystal": {"carried_in_r²SCAN_by": "F as an interstitial", "activation_energy_eV": {"r²SCAN": 0.57, "PBEsol": 0.65, "RPBE": 0.71}}, "along [1-10]": {"carried_in_r²SCAN_by": "F as an interstitial", "activation_energy_eV": {"r²SCAN": 0.59, "PBEsol": 0.66, "RPBE": 0.63}}, "along [33-1]": {"carried_in_r²SCAN_by": "F as an interstitial", "activation_energy_eV": {"r²SCAN": 2.52, "PBEsol": 2.5, "RPBE": 2.46}}, "segregation_energy_eV_negative_if_bound": {"r²SCAN": -3.15, "PBEsol": -3.07, "RPBE": -2.91}, "easiest_top_over_the_lowest_state_in_the_perfect_crystal_eV": {"r²SCAN": -2.56, "PBEsol": -2.41, "RPBE": -2.27}, "easiest_direction_less_the_perfect_crystal_eV": {"r²SCAN": 0.03, "PBEsol": 0.01, "RPBE": -0.08}, "agreement": "In RPBE the activation energy is lower along the boundary. In r²SCAN and PBEsol the difference is within 0.05 eV of zero. They span 0.11 eV, or 138% of the largest.", "with_the_segregation_energy_counted": {"about": "That difference plus the segregation energy is the change in the activation energy of the flux of F, while it's dilute and in equilibrium with the perfect crystal. A strongly bound one soon fills its sites, and then gains less.", "easiest_direction_less_the_perfect_crystal_eV": {"r²SCAN": -3.12, "PBEsol": -3.07, "RPBE": -2.98}, "agreement": "The methods agree on the sign. In r²SCAN, PBEsol and RPBE that flux has a lower activation energy along the boundary. They span 0.14 eV, or 4% of the largest."}, "log10_rates": {"about": "The common logarithm of (kT/h) exp(−E/kT), per second, with that activation energy as E. The prefactor is assumed, and entropies and correlation are left out, so it may be off by a few powers of ten.", "at_100_C": {"easiest direction": {"r²SCAN": 4.9, "PBEsol": 4.0, "RPBE": 4.4, "spread": 0.9}, "perfect crystal": {"r²SCAN": 5.2, "PBEsol": 4.1, "RPBE": 3.3, "spread": 1.9}}, "at_400_C": {"easiest direction": {"r²SCAN": 8.7, "PBEsol": 8.2, "RPBE": 8.4, "spread": 0.5}, "perfect crystal": {"r²SCAN": 8.9, "PBEsol": 8.3, "RPBE": 7.8, "spread": 1.1}}}}, "structures": {"of": "F as an interstitial, at the boundary, relaxed in r²SCAN", "cell_A": [[4.4559, 6.867, 0.0], [-4.4559, 6.867, 0.0], [0.0, 0.0, 28.1964]], "boundary_at_z_A": 14.1, "symbols": "Mo Mo Mo Mo Mo Mo Mo Mo Mo Mo Mo Mo Mo Mo Mo Mo Mo Mo Mo Mo Mo Mo Mo Mo Mo Mo Mo Mo Mo Mo Mo Mo Mo Mo Mo Mo Mo Mo Mo Mo Mo Mo Mo Mo Mo Mo Mo Mo Mo Mo Mo Mo Mo Mo Mo Mo Mo Mo Mo Mo Mo Mo Mo Mo Mo Mo Mo Mo Mo Mo Mo Mo Mo Mo Mo Mo Mo Mo Mo Mo Mo Mo Mo Mo Mo Mo Mo Mo Mo Mo Mo Mo Mo Mo Mo Mo Mo Mo Mo Mo Mo Mo Mo Mo Mo Mo Mo Mo F", "lowest_form_A": [[1.11, 2.81, 0.49], [3.34, 4.98, 0.5], [1.11, 0.24, 1.03], [3.34, 2.45, 1.87], [3.34, 0.03, 26.59], [1.11, 4.84, 27.13], [3.34, 2.54, 27.31], [1.11, 9.68, 0.49], [3.34, 11.85, 0.5], [1.11, 7.11, 1.03], [3.34, 9.32, 1.87], [3.34, 6.89, 26.59], [1.11, 11.71, 27.13], [3.34, 9.41, 27.31], [1.12, 4.7, 2.2], [3.34, 6.81, 2.63], [1.12, 2.09, 3.31], [3.34, 4.3, 3.73], [1.11, 6.46, 4.22], [3.34, 1.75, 4.8], [1.12, 3.94, 5.27], [3.34, 6.11, 5.75], [1.12, 1.4, 6.3], [3.34, 3.58, 6.8], [1.12, 5.74, 7.3], [3.34, 1.03, 7.84], [1.12, 3.21, 8.33], [3.34, 5.38, 8.83], [1.11, 0.68, 9.35], [3.34, 2.85, 9.86], [1.12, 5.04, 10.33], [3.33, 0.33, 10.92], [1.11, 2.47, 11.41], [3.34, 4.7, 11.84], [1.11, 6.86, 12.45], [3.34, 2.08, 12.96], [1.11, 4.34, 13.25], [3.38, 4.0, 14.62], [1.18, 1.93, 14.64], [2.66, 6.57, 14.62], [1.11, 4.38, 16.01], [3.33, 2.11, 16.3], [1.11, 0.05, 16.86], [3.34, 4.75, 17.41], [1.11, 2.53, 17.86], [3.33, 0.39, 18.34], [1.11, 5.11, 18.94], [3.34, 2.92, 19.39], [1.11, 0.75, 19.91], [3.34, 5.46, 20.42], [1.11, 3.29, 20.94], [3.34, 1.11, 21.41], [1.12, 5.83, 21.98], [3.34, 3.66, 22.46], [1.11, 1.49, 22.96], [3.34, 6.19, 23.48], [1.11, 4.03, 24.01], [3.34, 1.82, 24.43], [1.11, 6.56, 25.06], [3.34, 4.42, 25.52], [1.12, 2.18, 25.94], [1.12, 11.57, 2.2], [3.34, 13.68, 2.63], [1.11, 8.96, 3.31], [3.34, 11.17, 3.73], [1.11, 13.32, 4.22], [3.34, 8.62, 4.8], [1.11, 10.8, 5.27], [3.34, 12.98, 5.75], [1.11, 8.26, 6.3], [3.34, 10.44, 6.79], [1.11, 12.61, 7.3], [3.34, 7.9, 7.84], [1.12, 10.08, 8.34], [3.34, 12.25, 8.82], [1.12, 7.55, 9.35], [3.35, 9.72, 9.85], [1.12, 11.92, 10.33], [3.35, 7.2, 10.92], [1.11, 9.35, 11.41], [3.35, 11.56, 11.82], [1.12, 13.73, 12.41], [3.33, 8.98, 12.93], [1.13, 11.18, 13.21], [3.32, 10.89, 14.62], [1.13, 8.75, 14.65], [3.92, 13.42, 14.61], [1.13, 11.23, 16.04], [3.33, 9.02, 16.33], [1.11, 6.91, 16.82], [3.35, 11.62, 17.43], [1.11, 9.42, 17.86], [3.35, 7.26, 18.34], [1.11, 11.98, 18.94], [3.34, 9.79, 19.4], [1.12, 7.62, 19.92], [3.34, 12.32, 20.42], [1.11, 10.16, 20.94], [3.34, 7.98, 21.41], [1.11, 12.7, 21.98], [3.34, 10.52, 22.46], [1.11, 8.36, 22.96], [3.34, 13.06, 23.48], [1.11, 10.9, 24.01], [3.34, 8.69, 24.43], [1.11, 13.42, 25.06], [3.34, 11.28, 25.52], [1.11, 9.05, 25.94], [0.52, -0.19, 14.64]], "top_of_the_easiest_route_A": [[1.11, 2.81, 0.49], [3.34, 4.98, 0.5], [1.11, 0.24, 1.03], [3.34, 2.45, 1.87], [3.34, 0.03, 26.59], [1.11, 4.84, 27.13], [3.34, 2.54, 27.31], [1.11, 9.68, 0.49], [3.34, 11.85, 0.5], [1.11, 7.11, 1.03], [3.34, 9.32, 1.87], [3.34, 6.89, 26.59], [1.11, 11.71, 27.13], [3.34, 9.41, 27.31], [1.11, 4.69, 2.19], [3.34, 6.79, 2.62], [1.11, 2.05, 3.3], [3.34, 4.26, 3.72], [1.11, 6.41, 4.21], [3.34, 1.68, 4.78], [1.11, 3.86, 5.26], [3.34, 6.03, 5.74], [1.11, 1.3, 6.29], [3.34, 3.48, 6.79], [1.11, 5.64, 7.29], [3.34, 0.93, 7.81], [1.11, 3.09, 8.32], [3.33, 5.26, 8.79], [1.09, 0.54, 9.34], [3.34, 2.71, 9.85], [1.12, 4.91, 10.29], [3.29, 0.17, 10.84], [1.11, 2.27, 11.41], [3.4, 4.53, 11.72], [0.48, 6.83, 12.76], [3.37, 1.92, 13.14], [1.13, 4.08, 13.12], [3.38, 4.2, 14.57], [1.09, 1.99, 14.66], [3.37, 6.79, 15.33], [1.11, 4.53, 15.97], [3.35, 2.34, 16.33], [1.11, 0.2, 16.8], [3.35, 4.91, 17.43], [1.12, 2.7, 17.85], [3.35, 0.54, 18.38], [1.12, 5.24, 18.92], [3.35, 3.05, 19.4], [1.12, 0.87, 19.89], [3.35, 5.58, 20.43], [1.12, 3.4, 20.93], [3.35, 1.22, 21.43], [1.12, 5.93, 21.97], [3.34, 3.74, 22.46], [1.12, 1.56, 22.95], [3.34, 6.26, 23.49], [1.12, 4.09, 24.0], [3.34, 1.88, 24.44], [1.12, 6.59, 25.06], [3.34, 4.45, 25.53], [1.11, 2.21, 25.93], [1.11, 11.55, 2.19], [3.34, 13.65, 2.62], [1.11, 8.91, 3.31], [3.34, 11.13, 3.72], [1.11, 13.27, 4.21], [3.34, 8.55, 4.78], [1.11, 10.73, 5.26], [3.34, 12.9, 5.74], [1.11, 8.17, 6.3], [3.34, 10.34, 6.78], [1.11, 12.51, 7.29], [3.33, 7.79, 7.82], [1.11, 9.95, 8.31], [3.33, 12.12, 8.77], [1.11, 7.41, 9.36], [3.34, 9.56, 9.85], [1.11, 11.76, 10.28], [3.37, 7.06, 10.88], [1.11, 9.13, 11.4], [3.34, 11.35, 11.71], [1.18, 13.57, 12.53], [3.33, 8.83, 13.06], [1.12, 11.02, 13.13], [3.39, 11.16, 14.5], [1.15, 8.93, 14.75], [3.34, 13.65, 15.26], [1.14, 11.45, 15.93], [3.35, 9.21, 16.31], [1.13, 7.08, 16.8], [3.35, 11.79, 17.42], [1.12, 9.58, 17.87], [3.35, 7.41, 18.38], [1.12, 12.1, 18.91], [3.35, 9.92, 19.4], [1.12, 7.74, 19.89], [3.35, 12.44, 20.43], [1.12, 10.27, 20.94], [3.34, 8.09, 21.43], [1.12, 12.79, 21.97], [3.35, 10.61, 22.46], [1.12, 8.43, 22.95], [3.34, 13.12, 23.49], [1.12, 10.96, 24.01], [3.34, 8.75, 24.44], [1.12, 13.46, 25.06], [3.34, 11.32, 25.53], [1.12, 9.08, 25.93], [2.43, 5.88, 13.45]]}, "notes_on_the_results": {"doubts": ["For F in place of Mo, with one Mo vacancy, at the boundary: in this narrow cell it can travel through its periodic image, by a closed row of displaced atoms or by leaving a part of itself behind, which is no lone defect's route. Such forms, and the hops whose proposed paths do so, were set aside. ", "For F in place of Mo, with one Mo vacancy, at the boundary: at its highest point along [1-10] the two sides have sheared by 0.5 Å, which one defect couldn't do to a wide boundary, so that barrier may depend on the cell's width.", "For F in place of Mo, with one Mo vacancy, at the boundary: at its highest point along [33-1] the two sides have sheared by 0.4 Å, which one defect couldn't do to a wide boundary, so that barrier may depend on the cell's width."]}, "run_times": ["search for forms and paths on the learned potential PET-MAD, 44 runs (107 to 129 atoms): 2 to 1,678 s each on 8 vCPUs (AMD EPYC, Intel Xeon).", "search for forms and paths on the learned potential PET-MAD, 3 runs (107 to 109 atoms): 957 to 4,987 s each on 16 vCPUs (AMD EPYC, Intel Xeon).", "force constants on the learned potential PET-MAD, from which DFT's optimiser starts, 35 runs (107 to 109 atoms): 23 to 241 s each on 8 vCPUs (AMD EPYC, Intel Xeon).", "r²SCAN relaxations of forms, paths and saddles in the DFT code, 52 runs (107 to 109 atoms): 11 to 345 s each on one H100.", "r²SCAN single point, with a search for lower electronic states, in the DFT code, 34 runs (107 to 109 atoms): 42 to 59 s each on one H100.", "PBEsol stresses of the perfect crystal, for its lattice, in the DFT code (1 atoms): 5 s on 16 vCPUs (AMD EPYC).", "PBEsol single point, with a search for lower electronic states, in the DFT code, 12 runs (107 to 109 atoms): 21 to 33 s each on one H100.", "RPBE stresses of the perfect crystal, for its lattice, in the DFT code (1 atoms): 4 s on 16 vCPUs (AMD EPYC).", "RPBE single point, with a search for lower electronic states, in the DFT code, 12 runs (107 to 109 atoms): 23 to 32 s each on one H100.", "r²SCAN single point, with a search for lower electronic states, in the DFT code, 2 runs (108 to 128 atoms): 310 to 871 s each on 16 vCPUs (AMD EPYC, Intel Xeon 6975P-C).", "PBEsol single point, with a search for lower electronic states, in the DFT code, 2 runs (108 to 128 atoms): 219 to 323 s each on 16 vCPUs (AMD EPYC).", "RPBE single point, with a search for lower electronic states, in the DFT code, 2 runs (108 to 128 atoms): 174 to 585 s each on 16 vCPUs (AMD EPYC, Intel Xeon).", "r²SCAN relaxations of forms, paths and saddles in the DFT code, 5 runs (128 to 129 atoms): 167 to 775 s each on 16 vCPUs (AMD EPYC).", "r²SCAN single point, with a search for lower electronic states, in the DFT code, 3 runs (128 to 129 atoms): 37 to 40 s each on one H200.", "PBEsol single point, with a search for lower electronic states, in the DFT code, 3 runs (128 to 129 atoms): 29 to 32 s each on one H200.", "RPBE single point, with a search for lower electronic states, in the DFT code, 3 runs (128 to 129 atoms): 16 to 25 s each on one H200.", "r²SCAN relaxations of forms, paths and saddles in the DFT code, in which at least one calculation stopped for want of memory, 5 runs: 123 to 433 s each on 8 vCPUs (AMD EPYC).", "r²SCAN relaxations of forms, paths and saddles in the DFT code (129 atoms): 398 s on 32 vCPUs (AMD EPYC)."]}